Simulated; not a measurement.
{"subject": "A step of wet etching: the Mo–O bond of MoO₂(OH)–OMoO₂OH, attacked in water by OH⁻, with 6 further water molecules", "context": "The cluster is a free molecule that stands for one site of MoO₃, as on the metal in an oxidising bath, with no lattice to hold it. A metal starts with at most four neighbours here, fewer than it has in many solids, and so may react far more easily than its film. Its levels include its uptake of water, which is taken to be fast, so they aren't like for like with a nonmetal's. It can take up only the case's own few waters, which it shares with any second metal, so it may still have too few. The etchant is met in TMAH, KOH and ammonia baths. Clusters and etchants are crossed systematically, so this needn't be a workable etch, and one step's rate isn't a film's etch rate.", "cluster_smiles": "[O]=[Mo](=[O])([OH])[O:2][Mo:1](=[O])(=[O])[OH]", "etchant_smiles": "[OH-:3]", "numbered_atoms": "1 is the centre, 2 leaves it, and 3 or an atom like it attacks. Protons on N, O, S and halogens are free to move, so the names are of the starting forms.", "total_charge": -1, "method": {"search": "A learned potential (OrbMol-v2), with a correction for the solvent that we fitted to DFT, searched at random for the complexes, intermediates and saddles, with protons passing directly or by way of the other molecules. It kept only paths on which the named etchant breaks the named bond, though a water may bind the centre too, and which leave the cluster's other bonds whole. So an attack by another of the molecules, on another bond or on a capping group may be faster. It also left out structures with a further bridge to a metal, which can be much lower. Most of that search ran on a quicker network that we taught to copy the potential, which then refined the lowest. A second search tried more of the waters on each metal, and other ways of sharing them and their protons, at the minima and saddles of the likelier paths, and a third did so again at those that then seemed to decide the barrier. DFT converged those that seemed clearly lower, and ωB97M-V chose among them. B3LYP-D4 binds each of a metal's ligands about 10 kJ/mol more weakly than ωB97M-V. That, and its liking for H₃O⁺, were then allowed for in choosing those forms, the paths and the side wells. All structures are closed shells, so no path by way of radicals, or of the solid's own electrons and holes, was searched.", "structures_and_vibrations": "B3LYP-D4 in PySCF, in a C-PCM continuum of water with SMD's radii (but at least 2 Å for metals), then converged the lowest candidates, followed each saddle downhill to both its ends by relaxations in short steps, and gave the vibrations, by differences of its forces. Its basis is def2-SVP on H to F, and def2-TZVP on heavier atoms without the main groups' f functions, with diffuse functions on N, chalcogens and halogens. Every structure, vibration and energy here is from DFT or beyond. ", "energies": "Final energies are single points by PySCF, in the def2-TZVPD basis with density fitting, in SMD's continuum of water at 25 °C, with SMD18's radii for Br and I and at least 2 Å for each metal. Elements past Kr have def2's scalar-relativistic core potentials, and there is no other relativity, no spin–orbit coupling and no counterpoise correction. The second continuum is C-PCM, with 1.2 times the van der Waals radii (1.32 Å for H, and at least 2.4 Å for metals) and no surface tensions. The values in a vacuum are on the same structures. There most ions with two or more negative charges don't bind their last electrons, which only the basis holds in. CCSD(T) is a composite estimate of its basis limit in a vacuum, with ωB97M-V's solvation energy added: Hartree–Fock in quadruple zeta, MP2's correlation extrapolated from triple and quadruple zeta (both by PySCF), and Psi4's DLPNO-CCSD(T) less its local MP2 in triple zeta, with its normal cut-offs, but for a tight one on pairs and looser ones on triples. The bases are jun-cc-pV(n+d)Z for H, B to F and Al to Cl, cc-pwCVnZ for the d block, and aug-cc-pwCVnZ less its highest diffuse shell for the heavier p block, with core potentials from Cu on. The d block's outer cores and the heavier p block's d shells are correlated, and other cores are frozen. On 14 small reactions of ours, the local approximation was 0.014 eV (0.6% of their mean size) from canonical CCSD(T) on average, and at most 0.04 eV (3%), and bound every complex a little too weakly.", "charges_and_bond_orders": "Charges, Wiberg's bond orders (both in intrinsic atomic orbitals) and frontier levels are ωB97M-V's in SMD. Atoms are numbered by their lines in that point's own structure, and angles are in degrees.", "free_energies": "A free energy adds to each method's energy the zero-point and thermal terms of a rigid rotor and harmonic oscillator, with Grimme's free-rotor entropy for soft modes, at 1 mol/L. Each state is the lowest arrangement that was found for it, with no symmetry number or entropy of conformers, so values are for one bond. Changes of conformer and of hydrogen bonds, the moves of protons away from an intermediate's centre or within the reactants' and products' complexes, and a metal's uptake of water are all taken to be fast.", "barriers_and_rates": "The barrier is the largest rise in free energy along the path, from the separate reactants, their complex, or any intermediate that is reached before that rise's top. B3LYP-D4, with estimated thermal terms, judges which minima off the path are so reached. But where such a minimum seemed deep enough to raise the barrier, and its way in lay within about 30 kJ/mol of that top, ωB97M-V at 25 °C settles it for all methods. Every method's barrier is along the path that is lowest by ωB97M-V, which needn't be its own lowest. Rates are Eyring's, with no tunnelling or recrossing. The continuum is that of pure water at 25 °C at every temperature, which is a rough stand-in for a hot or concentrated bath, and its own entropy is counted in the energy. Bringing molecules together costs a gas's entropy here, so a barrier from the separate reactants probably grows too fast with temperature, by roughly 15 kJ/mol in 100 K, and these rates give no reliable activation energy."}, "known_errors": "These calculations missed their check against measurements, in every method. On 31 measured rates of molecules in water, ωB97M-V's barriers are 13 kJ/mol (17%) off on average, which is over a hundredfold in rate. It orders 49 of 53 clearly different pairs of molecules' rates rightly, but its differences are about as far off as the measured ones are large. Against 19 etch rates of Si, Ge and their compounds, each taken as one site's barrier, it's 27 kJ/mol (30%) off, and orders only 16 of 21 clear pairs rightly, so it doesn't predict selectivities. Its 22 activation energies are 30 kJ/mol (51%) too low on average. No molecule tested an oxidation, fluoride's attack on Si, or any bond of Si or Ge but Si–O, and nothing tested HfO₂, ZrO₂, a low-k film or any III–V compound but AlN. For metals, ωB97M-V's barriers are 15 kJ/mol (29%) too low on average for eight exchanges on dissolved Al and Ga. Against nine etch rates of metals' oxides they are 44 (54%) too low, and order only 8 of 14 clear pairs rightly. Water's own path also runs in such a bath, so a barrier above water's doesn't mean that this etchant slows the step. In our own tests, three new searches in place of the one, with an earlier and less thorough way of following them up, moved 102 barriers by 4 kJ/mol (6%) on average, 13 of them by over 10, and by at most 26. Converging and vibrating the structures again in a triple-zeta basis on every atom moved 21 smaller cases' barriers by 1.2 kJ/mol (1.4%) on average, and by at most 4. The forces leave out the grid's response. Adding it, on a finer grid, moved 34 structures' free energies by 0.3 kJ/mol on average (0.4% of a typical barrier), and by at most 3.", "separate_reactants": {"about": "The zero of every level is the cluster alone at 1 mol/L, and the etchant together with its waters at 1 mol/L, each in the continuum. Its metal has taken up no more water there, so the other levels include any that it then binds. The etchant's waters are arranged as in a further search, for forms with fewer hydrogen bonds, whose softer vibrations lower the free energy. ", "cluster": {"centre": "Mo6", "centre's_charge": 1.97, "centre's_neighbours": [{"atoms": "Mo6–O5", "group": "O(Mo), which leaves", "length_ang": 1.88, "bond_order": 0.76, "charge": -0.8, "hydrogen_bonds_accepted": 0}, {"atoms": "Mo6–O7", "group": "O", "length_ang": 1.697, "bond_order": 1.72, "charge": -0.62, "hydrogen_bonds_accepted": 0, "angle_from_the_leaving_atom": 110}, {"atoms": "Mo6–O8", "group": "O", "length_ang": 1.695, "bond_order": 1.73, "charge": -0.61, "hydrogen_bonds_accepted": 0, "angle_from_the_leaving_atom": 108}, {"atoms": "Mo6–O9", "group": "OH", "length_ang": 1.867, "bond_order": 0.87, "charge": -0.77, "hydrogen_bonds_accepted": 0, "angle_from_the_leaving_atom": 111}], "highest_filled_eV": -11.493, "lowest_empty_eV": -0.696, "imaginary_modes_counted_as_real_per_cm": ["28i"]}, "etchant_with_its_waters": {"molecules": "OH⁻ + 6 H₂O", "highest_filled_eV": -10.06}}, "mechanism": "hydrolysis, in which the metal's uptake of water isn't counted as a step of its own", "lowest_path_found": [{"point": "the reactants' complex", "molecules": "Mo₂H₅O₉⁻ + 5 H₂O", "free_energy_at_25_C_kJ_per_mol": {"ωB97M-V": -93.1, "PBE0-D3(BJ)": -91.2, "r²SCAN-D4": -103.7, "LC-ωPBE-D3(BJ)": -87.2, "ωB97M-V in C-PCM": -129.3}, "energy_without_thermal_terms_by_ωB97M-V_kJ_per_mol": -199.4, "centre": "Mo6", "centre's_charge": 1.88, "centre's_neighbours": [{"atoms": "Mo6–O5", "group": "O(Mo), which leaves", "length_ang": 1.93, "bond_order": 0.65, "charge": -0.82, "hydrogen_bonds_accepted": 0}, {"atoms": "Mo6–O7", "group": "O", "length_ang": 1.717, "bond_order": 1.64, "charge": -0.64, "hydrogen_bonds_accepted": 1, "angle_from_the_leaving_atom": 97}, {"atoms": "Mo6–O8", "group": "OH", "length_ang": 1.931, "bond_order": 0.75, "charge": -0.82, "hydrogen_bonds_accepted": 0, "angle_from_the_leaving_atom": 151}, {"atoms": "Mo6–O9", "group": "O", "length_ang": 1.706, "bond_order": 1.74, "charge": -0.6, "hydrogen_bonds_accepted": 0, "angle_from_the_leaving_atom": 100}, {"atoms": "Mo6–O12", "group": "OH₂", "length_ang": 2.32, "bond_order": 0.21, "charge": -0.78, "hydrogen_bonds_accepted": 0, "angle_from_the_leaving_atom": 82}, {"atoms": "Mo6–O16", "group": "OH₂", "length_ang": 2.358, "bond_order": 0.2, "charge": -0.77, "hydrogen_bonds_accepted": 0, "angle_from_the_leaving_atom": 78}]}, {"point": "saddle 1", "what": "Between the two ends of its descents, Mo6–O5 breaks.", "unstable_mode_per_cm": "43i", "that_mode_mostly_changes": ["O5–Mo6"], "free_energy_at_25_C_kJ_per_mol": {"ωB97M-V": -51.8, "PBE0-D3(BJ)": -69.3, "r²SCAN-D4": -76.0, "LC-ωPBE-D3(BJ)": -50.9, "ωB97M-V in C-PCM": -77.1}, "energy_without_thermal_terms_by_ωB97M-V_kJ_per_mol": -152.2, "centre": "Mo6", "centre's_charge": 1.89, "centre's_neighbours": [{"atoms": "Mo6–O5", "group": "O(Mo), which leaves", "length_ang": 2.834, "bond_order": 0.07, "charge": -0.8, "hydrogen_bonds_accepted": 0}, {"atoms": "Mo6–O7", "group": "O", "length_ang": 1.729, "bond_order": 1.55, "charge": -0.71, "hydrogen_bonds_accepted": 1, "angle_from_the_leaving_atom": 167}, {"atoms": "Mo6–O8", "group": "O", "length_ang": 1.734, "bond_order": 1.5, "charge": -0.73, "hydrogen_bonds_accepted": 1, "angle_from_the_leaving_atom": 78}, {"atoms": "Mo6–O9", "group": "O", "length_ang": 1.75, "bond_order": 1.37, "charge": -0.76, "hydrogen_bonds_accepted": 2, "angle_from_the_leaving_atom": 81}, {"atoms": "Mo6–O12", "group": "OH", "length_ang": 1.94, "bond_order": 0.66, "charge": -0.82, "hydrogen_bonds_accepted": 1, "angle_from_the_leaving_atom": 66}]}, {"point": "the products' complex", "molecules": "2 MoHO₄⁻ + H₃O⁺ + 5 H₂O", "free_energy_at_25_C_kJ_per_mol": {"ωB97M-V": -68.0, "PBE0-D3(BJ)": -92.8, "r²SCAN-D4": -96.8, "LC-ωPBE-D3(BJ)": -69.5, "ωB97M-V in C-PCM": -88.1}, "energy_without_thermal_terms_by_ωB97M-V_kJ_per_mol": -170.3, "centre": "Mo6", "centre's_charge": 1.91, "centre's_neighbours": [{"atoms": "Mo6–O5", "group": "O(Mo), which leaves", "length_ang": 3.849, "bond_order": 0, "charge": -0.78, "hydrogen_bonds_accepted": 2}, {"atoms": "Mo6–O7", "group": "O", "length_ang": 1.74, "bond_order": 1.48, "charge": -0.75, "hydrogen_bonds_accepted": 1}, {"atoms": "Mo6–O8", "group": "O", "length_ang": 1.735, "bond_order": 1.5, "charge": -0.75, "hydrogen_bonds_accepted": 1}, {"atoms": "Mo6–O9", "group": "O", "length_ang": 1.752, "bond_order": 1.37, "charge": -0.77, "hydrogen_bonds_accepted": 2}, {"atoms": "Mo6–O12", "group": "OH", "length_ang": 1.891, "bond_order": 0.77, "charge": -0.82, "hydrogen_bonds_accepted": 1}]}], "barrier": {"at_25_C_kJ_per_mol": {"ωB97M-V": 41.3, "PBE0-D3(BJ)": 21.9, "r²SCAN-D4": 27.7, "LC-ωPBE-D3(BJ)": 36.3, "ωB97M-V in C-PCM": 52.2}, "range_over_the_methods_kJ_per_mol": 30.3, "that_range_as_percent_of_ωB97M-V's_barrier": 73, "by_ωB97M-V_it_runs": "from the reactants' complex to saddle 1", "its_parts_by_ωB97M-V_kJ_per_mol": {"energy_in_a_vacuum": 49.6, "the_continuum": -2.4, "zero_point_energy": -6.3, "thermal_enthalpy": -3.5, "minus_T_times_entropy": 3.9}, "the_same_rise_by_the_structures'_B3LYP-D4_kJ_per_mol": 25.9}, "rates": [{"celsius": 25, "barrier_by_ωB97M-V_kJ_per_mol": 41.3, "log10_of_the_rate_per_second_with_1_mol_per_L_of_etchant": {"ωB97M-V": 5.6, "PBE0-D3(BJ)": 9.0, "r²SCAN-D4": 7.9, "LC-ωPBE-D3(BJ)": 6.4, "ωB97M-V in C-PCM": 3.7}}, {"celsius": 80, "barrier_by_ωB97M-V_kJ_per_mol": 42.5, "log10_of_the_rate_per_second_with_1_mol_per_L_of_etchant": {"ωB97M-V": 6.6, "PBE0-D3(BJ)": 9.5, "r²SCAN-D4": 8.6, "LC-ωPBE-D3(BJ)": 7.3, "ωB97M-V in C-PCM": 5.0}}], "net_reaction": {"about": "That bond's reaction with the neutral reagent, between separate molecules in the continuum with no explicit water, each at 1 mol/L but for water, which is pure. Against eight measured equilibria, ωB97M-V's net reactions are 28 kJ/mol (109%) too favourable for the four in which HF replaces a borate's OH, and 6 (47%) off on average for the rest.", "smiles": "O + [O]=[Mo](=[O])([OH])[O][Mo](=[O])(=[O])[OH] >> [O]=[Mo](=[O])([OH])[OH] + [O]=[Mo](=[O])([OH])[OH]", "free_energy_at_25_C_kJ_per_mol": {"ωB97M-V": 1.7, "PBE0-D3(BJ)": 5.8, "r²SCAN-D4": 2.4, "LC-ωPBE-D3(BJ)": 6.6, "CCSD(T)": 15.6, "ωB97M-V in C-PCM": -2.0}, "energy_without_thermal_terms_by_ωB97M-V_kJ_per_mol": 19.5}, "starts_in_the_search": 9936, "series": ["MO₂(OH)–OMO₂OH, in which what changes is the element M", "MoO₂(OH)–OMoO₂OH with each etchant"], "structures_ang": {"the separate cluster": ["O 0.013 0.832 -2.370", "Mo 0.244 -0.690 -1.662", "O 1.974 -1.318 -1.981", "O -0.847 -1.778 -2.377", "O -0.124 -0.597 0.179", "Mo -0.273 0.577 1.640", "O 0.750 1.913 1.423", "O 0.221 -0.248 3.037", "O -2.016 1.222 1.820", "H 2.702 -0.685 -2.125", "H -2.645 0.774 2.417"], "the reactants' complex": ["O 2.483 1.257 1.974", "Mo 1.789 -0.247 1.426", "O 2.441 -0.660 -0.150", "O 2.138 -1.525 2.557", "O -0.041 -0.033 1.283", "Mo -1.954 -0.136 1.050", "O -2.147 -1.742 1.626", "O -3.532 0.084 -0.041", "O -2.465 0.861 2.336", "O 1.877 1.542 -1.854", "O -0.646 0.993 -2.606", "O -1.316 -1.061 -0.980", "O 1.009 3.050 0.383", "O 0.126 -3.475 1.824", "O 0.702 -2.836 -0.833", "O -1.428 1.842 -0.122", "H 1.639 2.177 -1.143", "H -1.301 1.672 -1.083", "H 2.144 0.737 -1.359", "H -0.851 1.184 -3.533", "H -0.569 -1.720 -0.939", "H -3.541 -0.454 -0.849", "H -1.070 -0.403 -1.675", "H 1.090 4.003 0.534", "H 1.577 2.613 1.056", "H 0.817 -2.904 2.216", "H -0.685 -2.928 1.851", "H 0.543 -3.163 0.085", "H 1.435 -2.195 -0.730", "H -0.585 2.272 0.160", "H 0.319 1.196 -2.465"], "saddle 1": ["O -2.483 -0.130 1.252", "Mo -2.631 -1.327 -0.017", "O -4.307 -1.526 -0.413", "O -1.960 -2.986 0.561", "O -1.747 -0.786 -1.422", "Mo 0.844 0.360 -1.499", "O 2.231 1.388 -1.604", "O 0.893 -0.740 -2.840", "O 0.967 -0.525 0.006", "O 0.612 -3.252 0.095", "O 2.208 2.994 0.737", "O -0.605 1.649 -1.548", "O 1.591 0.788 2.300", "O 0.515 -3.468 -2.667", "O -0.981 1.781 2.386", "O -0.332 3.285 0.483", "H -0.969 -3.147 0.426", "H 0.603 -3.443 -0.874", "H 0.821 -2.289 0.131", "H 2.162 2.267 1.401", "H 2.398 2.524 -0.104", "H -1.455 1.162 -1.551", "H -0.518 2.727 -0.339", "H 2.098 0.264 2.937", "H 1.435 0.203 1.518", "H -0.393 -3.664 -2.944", "H 0.614 -2.496 -2.799", "H -0.099 1.366 2.536", "H -1.540 1.061 1.990", "H -0.666 2.691 1.292", "H 0.695 3.269 0.573"], "the products' complex": ["O -2.001 1.000 1.426", "Mo -2.824 -0.472 0.941", "O -4.523 -0.291 1.202", "O -2.213 -1.908 1.971", "O -2.502 -0.771 -0.760", "Mo 1.273 -0.654 -1.496", "O 2.612 0.319 -2.033", "O 1.222 -2.145 -2.382", "O 1.440 -1.024 0.207", "O -0.139 -3.172 1.017", "O 1.333 2.848 0.993", "O -0.320 0.316 -1.805", "O 0.677 0.699 2.195", "O -1.304 -3.279 -1.511", "O 3.418 2.378 -0.436", "O -0.785 2.668 -0.416", "H -1.383 -2.405 1.655", "H -0.534 -3.371 0.135", "H 0.499 -2.450 0.815", "H 0.988 0.026 1.543", "H 2.165 2.683 0.415", "H -1.169 -0.097 -1.465", "H -0.557 1.951 -1.052", "H -0.290 0.764 2.021", "H 1.160 1.992 1.550", "H -0.487 -2.992 -1.964", "H -1.781 -2.442 -1.327", "H 3.175 1.646 -1.056", "H 3.663 3.128 -1.001", "H -1.325 2.186 0.254", "H 0.510 2.871 0.366"]}, "run_times": ["search by a learned potential (OrbMol-v2) plus a model of solvation (31 atoms): 919 s on 32 vCPUs (AMD EPYC).", "convergence of saddles, with the descents to their ends, by B3LYP-D4 in C-PCM water, in PySCF (31 atoms): 1,413 s on 16 vCPUs (AMD EPYC).", "relaxation of the lowest candidates by B3LYP-D4 in C-PCM water, in PySCF, 4 runs (31 atoms): 458 to 1,146 s each on 16 vCPUs (AMD EPYC, Intel Xeon).", "search by a learned potential (OrbMol-v2) plus a model of solvation, 5 runs (11 to 31 atoms): 103 to 936 s each on 16 vCPUs (AMD EPYC, Intel Xeon).", "vibrations by B3LYP-D4 in C-PCM water, in PySCF, 5 runs (31 atoms): 1,529 to 1,853 s each on 32 vCPUs (AMD EPYC, Intel Xeon).", "def2-TZVPD single points in PySCF, in four functionals in SMD water, and in ωB97M-V also in C-PCM and a vacuum, 5 runs (31 atoms): 1,115 to 1,713 s each on 8 vCPUs (AMD EPYC, Intel Xeon).", "relaxation of the lowest candidates by B3LYP-D4 in C-PCM water, in PySCF (11 atoms): 548 s on 8 vCPUs (Intel Xeon).", "vibrations by B3LYP-D4 in C-PCM water, in PySCF, 2 runs (11 to 20 atoms): 165 to 323 s each on 16 vCPUs (AMD EPYC).", "relaxation of the lowest candidates by B3LYP-D4 in C-PCM water, in PySCF, 3 runs (3 to 20 atoms): 17 to 267 s each on 4 vCPUs (AMD EPYC).", "search by a learned potential (OrbMol-v2) plus a model of solvation, 2 runs (3 to 7 atoms): 10 to 157 s each on 4 vCPUs (AMD EPYC).", "vibrations by B3LYP-D4 in C-PCM water, in PySCF, 2 runs (3 to 7 atoms): 7 to 68 s each on 4 vCPUs (AMD EPYC).", "def2-TZVPD single points in PySCF, in four functionals in SMD water, and in ωB97M-V also in C-PCM and a vacuum, 4 runs (3 to 20 atoms): 18 to 608 s each on 4 vCPUs (AMD EPYC, Intel Xeon)."]}